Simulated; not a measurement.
{"reaction": "AlEt3(NHMe2) → AlEt3 + HNMe2", "what": "Loss of NHMe2 from (dimethylamine)triethylaluminium as a neutral molecule, in the gas", "ligands": {"Et": "ethyl", "NHMe2": "dimethylamine"}, "about": "Each species is calculated as one uncharged molecule in vacuum, in its lowest form found, whatever its form in a real solid, liquid or vapour. Molecules are chosen to fill series, and some have never been made.", "series": ["Loss of L from AlEt3L as a neutral molecule, in the gas", "Loss of NHMe2 from Al(NHMe2)Z3 as a neutral molecule, in the gas"], "method": {"program": "The DFT code, in Gaussian basis sets, with all electrons and scalar relativity (X2C).", "structures": "Shapes, conformers and spins were searched with the learned potential OrbMol-v2. The lowest few of each spin were then relaxed in PBE0-D3(BJ), which also gave the harmonic vibrations. That used x2c-TZVPPall on C and H, and the energies' basis on other atoms.", "energies": "Single points on those structures, each with a search for lower electronic states, in x2c-TZVPPall (quadruple zeta from K on) with added diffuse functions, and with no counterpoise correction. Open shells are unrestricted, and so is a singlet where that lowers it. Each species has the spin that is lowest in ωB97M-V, which is the main method. ωB97M(2) is a double hybrid.", "CCSD(T)": "On restricted Hartree–Fock orbitals, in x2c-TZVPPall, plus MP2's change on going to x2c-QZVPPall with added diffuse functions. Hf to Hg instead have cc-pwCVTZ-PP and cc-pwCVQZ-PP, with core potentials. The valence is correlated, with any shells just under it, and the rest is frozen. It isn't extrapolated to a complete basis.", "thermal_terms": "An ideal gas at 1 bar, of rigid rotors with PBE0-D3(BJ)'s unscaled harmonic vibrations. The entropy of modes under about 100 cm⁻¹ is damped by Grimme's formula. Only one conformer counts, so entropies and free energies of floppy molecules are rough. All the methods share these terms, and the spin–orbit shift.", "charges_and_bond_orders": "Intrinsic charges and spin populations come from the DFT code's own form of intrinsic atomic orbitals, and bond orders are Wiberg–Mayer indices in similar orbitals.", "spin_orbit_coupling": "Only degenerate radicals' first-order lowering is counted, from their PBE0 orbitals, or for a free atom from the DFT code's built-in PBE atom."}, "check_against_measurements": "On 25 measured binding enthalpies of neutral ligands (mostly CO on transition metals, and amines and ethers on group 13), ωB97M-V is off by a mean of 13 kJ/mol (12%), and misses the marks that were set beforehand. Its changes between like molecules are 52% off, and 23 of the 27 clear ones have the right sign. The other methods' mean errors are PBE0-D3(BJ) 14% (a miss), r²SCAN-D4 17% (a miss), ωB97M(2) 27% (a miss), CCSD(T) 9.9% on 18. CCSD(T)'s leaves out 2 cases with a free Cu atom or opposed spins, withheld by a rule made after this check showed that such values can be far off.", "check_of_the_search": "Of 139 random reactions that were searched again, with 2.5 times the effort and other random starts, 0 of 263 species and 2 of 32 saddles came out over 4 kJ/mol lower. The largest fall in a barrier was 41 kJ/mol (13%). The reaction enthalpies moved by a mean of 0.1 kJ/mol (0.04%). That leaves out 1 whose repeat hadn't ended.", "products_less_reactants": {"enthalpy_at_298_K_kJ_per_mol": {"ωB97M-V": 118.4, "PBE0-D3(BJ)": 116.4, "r²SCAN-D4": 117.6, "ωB97M(2)": 117.8, "CCSD(T)": 121.7}, "agreement": "The 5 values agree on its sign. They span 5 kJ/mol, or 4% of ωB97M-V's.", "its_parts_kJ_per_mol": {"ωB97M-V electronic energy": 127.6, "spin–orbit shift": 0.0, "PBE0-D3(BJ) zero-point energy": -11.5, "heating to 298 K": 2.4}, "PBE0-D3(BJ)_entropy_at_298_K_J_per_mol_K": 181, "ωB97M-V_Gibbs_energy_at_1_bar_kJ_per_mol": {"298 K": 64, "500 K": 28, "700 K": -6}, "D3(BJ)_dispersion's_part_of_PBE0's_value_kJ_per_mol": 25.8}, "the_broken_bond_in_PBE0-D3(BJ)": {"ligand": "NHMe2", "distances_Å": {"Al–N": 2.07}, "bond_order": 0.4, "relaxed_force_constant_N_per_m": 104, "ligand's_intrinsic_charge_e": 0.26, "ligand's_Bader_charge_e": 0.02, "electronic_energy_to_part_the_unrelaxed_fragments_kJ_per_mol": 156, "their_relaxation_afterwards_kJ_per_mol": {"the rest": -29, "the ligand": -3}}, "ceilings_on_the_rate": {"method": "A rough ceiling, as no path was searched: the equilibrium constant, times the rate at which the two products would rejoin if every collision of hard spheres 5 Å across did so, and at most kT/h. A barrier to rejoining, a change of spin or the need to line up makes the real rate lower, perhaps by powers of ten. It's the forward rate alone, in the high-pressure limit, so a small molecule at a reactor's pressure can be far slower, and a surface far faster. The rates aren't checked against measurements, and an error of 10 kJ/mol changes one 8-fold at 300 °C. The methods share their entropies, whose error can be tenfold too, and isn't in the spread.", "200 °C": {"log10_of_the_rate_per_s": {"ωB97M-V": 6.2, "PBE0-D3(BJ)": 6.4, "r²SCAN-D4": 6.3, "ωB97M(2)": 6.2, "CCSD(T)": 5.8}, "spread_across_methods_in_powers_of_ten": 0.6, "in_ωB97M-V": {"set_by": "the products' parting", "ΔH_kJ_per_mol": 117, "log10_of_the_prefactor_of_exp(−ΔH/RT)_per_s": 19.0}}, "300 °C": {"log10_of_the_rate_per_s": {"ωB97M-V": 8.4, "PBE0-D3(BJ)": 8.5, "r²SCAN-D4": 8.4, "ωB97M(2)": 8.4, "CCSD(T)": 8.1}, "spread_across_methods_in_powers_of_ten": 0.5, "in_ωB97M-V": {"set_by": "the products' parting", "ΔH_kJ_per_mol": 115, "log10_of_the_prefactor_of_exp(−ΔH/RT)_per_s": 18.9}}, "400 °C": {"log10_of_the_rate_per_s": {"ωB97M-V": 9.9, "PBE0-D3(BJ)": 10.0, "r²SCAN-D4": 9.9, "ωB97M(2)": 9.9, "CCSD(T)": 9.6}, "spread_across_methods_in_powers_of_ten": 0.4, "in_ωB97M-V": {"set_by": "the products' parting", "ΔH_kJ_per_mol": 114, "log10_of_the_prefactor_of_exp(−ΔH/RT)_per_s": 18.7}}}, "species": [{"species": "AlEt3(NHMe2)", "name": "(dimethylamine)triethylaluminium", "formula": "C8H22AlN", "spin": "singlet", "starts_relaxed": {"by the learned potential": 48, "by DFT, until clearly higher": 2}, "in_PBE0-D3(BJ)": {"bonds_to_the_centre": [{"ligand": "Et", "count": 3, "distances_Å": {"Al–C": 1.99}, "bond_order": 0.77, "relaxed_force_constant_N_per_m": 201, "ligand's_intrinsic_charge_e": -0.42}, {"ligand": "NHMe2", "count": 1, "distances_Å": {"Al–N": 2.07}, "bond_order": 0.4, "relaxed_force_constant_N_per_m": 104, "ligand's_intrinsic_charge_e": 0.26}], "angles_degrees": {"C–Al–C": [116], "C–Al–N": [99, 102, 105]}, "centre's_charge_e": {"intrinsic": 1.01, "Bader": 2.34}, "dipole_moment_D": 4.2, "highest_filled_level_eV": -6.24, "orbital_gap_eV": 5.77, "zero_point_energy_kJ_per_mol": 761.1, "entropy_at_298_K_J_per_mol_K": 528, "strongest_harmonic_infrared_bands_[cm⁻¹,km/mol]": [[636, 78], [662, 114], [3005, 192], [3058, 153], [3083, 96]], "atoms_Å": "Al 0.000 0.000 0.000; C -0.995 2.347 1.569; C -0.026 1.165 1.613; H -0.789 3.025 0.731; H -0.971 2.962 2.474; H -2.027 2.009 1.440; H -0.288 0.527 2.468; H 0.986 1.522 1.845; C 2.805 -1.090 0.314; C 1.356 -1.454 -0.010; H 3.261 -0.487 -0.479; H 2.879 -0.504 1.234; H 3.451 -1.965 0.440; H 1.000 -2.178 0.736; H 1.317 -2.007 -0.957; C -2.546 0.635 -1.493; C -1.787 -0.472 -0.761; H -2.643 1.539 -0.883; H -3.561 0.345 -1.784; H -2.046 0.932 -2.424; H -1.702 -1.347 -1.417; H -2.401 -0.819 0.081; C 0.963 0.608 -2.695; N 0.632 1.325 -1.460; C 1.703 2.236 -1.049; H 1.182 1.298 -3.514; H 1.834 -0.020 -2.514; H 0.129 -0.035 -2.973; H -0.206 1.873 -1.633; H 1.381 2.804 -0.180; H 2.579 1.652 -0.772; H 1.975 2.922 -1.856"}}, {"species": "AlEt3", "name": "triethylaluminium", "formula": "C6H15Al", "spin": "singlet", "starts_relaxed": {"by the learned potential": 32, "by DFT, until clearly higher": 3}, "in_PBE0-D3(BJ)": {"bonds_to_the_centre": [{"ligand": "Et", "count": 3, "distances_Å": {"Al–C": 1.967}, "bond_order": 0.82, "relaxed_force_constant_N_per_m": 216, "ligand's_intrinsic_charge_e": -0.37}], "angles_degrees": {"C–Al–C": [120]}, "centre's_charge_e": {"intrinsic": 1.12, "Bader": 2.27}, "dipole_moment_D": 0.02, "highest_filled_level_eV": -6.91, "orbital_gap_eV": 6.44, "zero_point_energy_kJ_per_mol": 506.6, "entropy_at_298_K_J_per_mol_K": 437, "strongest_harmonic_infrared_bands_[cm⁻¹,km/mol]": [[652, 193], [3007, 70], [3030, 155], [3090, 109], [3102, 104]], "atoms_Å": "Al 0.000 0.000 0.000; C 2.726 -1.173 0.277; C 1.542 -1.016 -0.677; H 3.141 -0.205 0.565; H 2.434 -1.675 1.203; H 3.542 -1.755 -0.160; H 1.177 -2.004 -0.990; H 1.870 -0.548 -1.614; C -1.163 1.589 2.236; C 0.007 0.689 1.842; H -1.109 1.916 3.279; H -2.123 1.083 2.108; H -1.203 2.491 1.620; H 0.057 -0.178 2.516; H 0.959 1.208 2.010; C -1.438 -0.164 -2.606; C -1.563 0.302 -1.155; H -1.220 -1.233 -2.669; H -2.350 0.013 -3.183; H -0.625 0.350 -3.125; H -2.421 -0.189 -0.676; H -1.816 1.369 -1.119"}}, {"species": "HNMe2", "name": "dimethylamine", "formula": "C2H7N", "smiles": "CNC", "spin": "singlet"}], "run_times": ["search over shapes, conformers and spins, with the learned potential OrbMol-v2, 3 runs (10 to 32 atoms): 16 to 230 s each on 4 vCPUs (AMD EPYC, Intel Xeon).", "PBE0-D3(BJ) relaxations and vibrations, in the DFT code (32 atoms): 169 s on 16 vCPUs (AMD EPYC).", "single points in four functionals, with PBE0's charges and bond orders, in the DFT code (32 atoms): 135 s on 16 vCPUs (AMD EPYC).", "PBE0-D3(BJ) relaxations and vibrations, in the DFT code (22 atoms): 84 s on 8 vCPUs (AMD EPYC).", "single points in four functionals, with PBE0's charges and bond orders, in the DFT code (22 atoms): 69 s on 8 vCPUs (AMD EPYC).", "PBE0-D3(BJ) relaxations and vibrations, in the DFT code (10 atoms): 17 s on 4 vCPUs (AMD EPYC).", "single points in four functionals, with PBE0's charges and bond orders, in the DFT code (10 atoms): 28 s on 4 vCPUs (AMD EPYC).", "CCSD(T) in a triple-zeta basis, and MP2 in a quadruple-zeta one, in the DFT code (32 atoms): 43 s on one H100.", "CCSD(T) in a triple-zeta basis, and MP2 in a quadruple-zeta one, in the DFT code (22 atoms): 281 s on 16 vCPUs (AMD EPYC).", "CCSD(T) in a triple-zeta basis, and MP2 in a quadruple-zeta one, in the DFT code (10 atoms): 11 s on 8 vCPUs (AMD EPYC).", "PBE0-D3(BJ) single points of the two unrelaxed fragments, in the DFT code (22 atoms): 11 s on 8 vCPUs (AMD EPYC)."]}